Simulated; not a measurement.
{"formula": "Ca2Au2Hg3", "space_group": "Cmmm", "property": "plasma frequency and Fermi velocity", "method": {"name": "r²SCAN", "program": "The DFT code and BoltzTraP2 26.3.1", "known_error": "In our tests on 28 metals, its plasma frequencies missed the measured ones by 13% in the median and were mostly too high, most of all in the magnets Fe and FeSn, at 1.7 and 2.6 times the measured."}, "notes": ["BoltzTraP2 interpolated the bands from 1469 irreducible k-points. The sums over the Fermi surface are at 300 K, without spin–orbit coupling. The plasma frequency is Drude's, unscreened. All electrons are taken to have one mean free path λ, which isn't calculated. Correlations that make electrons heavier are left out."], "values": {"plasma_frequency_eV": 4.7, "rms_fermi_velocity_1e5_m_per_s": 7.81, "resistivity_times_mean_free_path_1e-16_ohm_m2": 18.3, "lowest_plasma_frequency_eV": 4.37, "highest_plasma_frequency_eV": 5.21, "resistivity_times_mean_free_path_along_best_axis_1e-16_ohm_m2": 15.4, "resistivity_times_mean_free_path_along_worst_axis_1e-16_ohm_m2": 20.6}, "structure": {"cell": {"a": 4.389, "b": 20.579, "c": 3.768}, "sites": [["Ca", "4i", 0, 0.1622, 0], ["Au", "4j", 0, 0.2909, 0.5], ["Hg", "2a", 0, 0, 0], ["Hg", "4j", 0, 0.4287, 0.5]], "relaxed_in": "r²SCAN", "starting_structure": "a calculated one from the Alexandria database"}, "ground_state": {"method": "r²SCAN", "program": "dft", "energy_above_hull_meV_per_atom": 12, "magnetic_order": "none"}, "notes_on_the_results": {"notes": ["The plasma frequency is 5.21 eV along a, 4.48 along c and 4.37 along b, with a root mean square of 4.70. On their own k-mesh, these sums have 0.34 states per eV and atom at the Fermi level.", "The resistivity times λ is 15.4 × 10⁻¹⁶ Ω m² along a, 19.7 along c and 20.6 along b, with a harmonic mean of 18.3."]}, "run_times": {"this_property": ["r²SCAN single point with band energies (7 atoms, 288 k-points, bands at 96 k-points): 32 s on 4 vCPUs (Intel Xeon).", "r²SCAN single point with band energies, 6 runs (7 atoms, 288 k-points): from 11 s (bands at 240 k-points) to 33 s (bands at 1,469 k-points) on 16 vCPUs (Intel Xeon), summing to 2.2 min.", "BoltzTraP2, band interpolation and Boltzmann transport, 4 runs (7 atoms): from 9 s (5 bands, 240 irreducible k-points) to 17 s (5 bands, 1,469 irreducible k-points) on 4 vCPUs (AMD EPYC), summing to 49 s.", "Together these used 40 vCPU-minutes."]}}